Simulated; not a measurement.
{"defect": "interstitial H", "place": "1.1 Å into the amorphous Al₂O₃ from interface 1, amorphous HfO₂ under amorphous Al₂O₃", "stack": "amorphous HfO₂ on amorphous Al₂O₃", "series": ["interstitial H beside site 221 in a stack of amorphous HfO₂ on amorphous Al₂O₃, and in stacks made from the same glass, by the share of Zr among Hf and Zr", "interstitial H in a stack of amorphous HfO₂ on amorphous Al₂O₃, by its depth at interface 1, amorphous HfO₂ under amorphous Al₂O₃"], "model": "The clean cell has 250 atoms and is 11.0 × 11.0 Å in the plane. It repeats 12 Å of amorphous HfO₂ and 11 Å of amorphous Al₂O₃, with no vacuum. The periodic stack has 12 Å of amorphous HfO₂ and 11 Å of amorphous Al₂O₃, with two abrupt interfaces and no hydrogen. Both glasses were melted and quenched together, with walls to keep their cations from mixing, on the learned potential NEP89, and then annealed on the learned potential PET-MAD, while a restraint kept the layers from polarising along the normal. This one was chosen from 8 that r²SCAN relaxed, by their energies, gaps, built-in fields and odd coordinations. r²SCAN aged it by keeping whichever of 210 local disturbances lowered it, and relaxed its atoms and its period at a fixed area. It is one model of many possible local structures.", "method": "Plane-wave PAW DFT in our DFT code, with waves that fade out about a cutoff of 510 eV and end at 561, the one k-point (¼, ¼, ¼) and 0.01 eV of Gaussian smearing. The meta-GGA r²SCAN and the screened hybrid HSE06 each relaxed all the atoms, at a fixed lattice. The learned potential PET-MAD, which knows no charge, relaxed 70 starts near this site and proposed 32 forms. Rough neutral single points, and then the relaxed states' orbitals, suggested which charges could be stable with the Fermi level between about -0.2 and 5.6 eV on HSE06's scale below. No charge past ±4 was tried, nor past ±2 in a cell that differs from the clean one only by an O atom or an added H. r²SCAN relaxed the likeliest forms, and some that were built by rule, with the charge +1, 0 or −1. In each charge that it held, it also relaxed any new form among the lowest two that another learned potential found from those forms and 32 or more distortions. That search had two rounds, whose starts and forms are counted together, repeats included. The second had more and other distortions, and handed up to twice as many forms to r²SCAN. HSE06 relaxed the lowest of them and further starts, with the charge +1, 0 or −1. Each charge's lowest state was then solved again, in every functional, with a free spin and a search for lower electronic states. A charge counts only if it stays at the defect. Its periodic images are removed by this study's own solution of Komsa and Pasquarello's model, with a Gaussian charge and a fitted dipole between layers of calculated permittivity, lined up at the far atoms. As a check, HSE06 relaxed each state again in a cell of twice the area, without that search. A layer's band edges are calculated apart, in the same functional on a k-mesh, and lined up by the potential at its inner atoms. They are the bulk material's, and lack a thin layer's confinement, though a monolayer's are those of the lone sheet. A crystal's have r²SCAN's shift from spin–orbit coupling, which nothing else has, and a glass's lie in the tails of its bands. No energy has vibrations or temperature.", "known_errors": "Against 10 measured levels of dangling bonds at Si and SiC under SiO₂, HSE06 was 0.58 eV off on average (28% of the gap). That failed our check, as it did no better between like cases than predicting no change. On Si its +1/0 levels were on average 0.31 eV too low (28%), and its 0/−1 levels 0.13 eV too high (12%). On SiC those of a C adatom over a second-layer C, which may not be the measured centre, were 2.01 eV too high (62%). Against 46 measured levels of main-group defects in bulk crystals, placed in the middle of such stacks' channels, HSE06 gave a value for 43, and was 0.13 eV off on average (7% of the gap). That missed our marks, but beat predicting no change between like cases. Against 24 measured levels of transition metals placed likewise, HSE06 was 0.18 eV off on average (13% of the gap). That passed our check. Against 9 measured levels in insulators, which are less surely assigned, HSE06 gave a value for 7, and was 0.54 eV off on average (8% of the insulator's calculated gap), mostly too low. That missed our marks, but beat predicting no change between like cases. Against 36 measured valence offsets at insulators, HSE06 was 0.73 eV off on average (36% of their size), mostly too low. That missed our marks, but beat predicting no change between like cases. HSE06's isotropic hyperfine couplings were a median of 22% from 9 measured ones. That missed our marks, but beat predicting no change between like cases. This stack's HSE06 barrier for electrons from amorphous HfO₂ into amorphous Al₂O₃, as a mean over its interfaces, is 0.35 eV (126%) under the difference of their measured barriers on Si, and has the opposite sign, so which side's band edge is the higher is probably wrong here. A 4×4 k-mesh moved r²SCAN's formation energies of seven defects by up to 0.03 eV (about 1%) in a stack on Si that is 12 Å wide, and a Si vacancy's by 0.18 eV (about 5%) in one of 11 Å. The search for forms had one round unless the method says two, and it can miss a lower one, above all in a glass. After one round, a harder search put some charge over 0.1 eV lower in r²SCAN in 18 of 70 random defects, by 0.55 eV on average (19% of those formation energies) and up to 1.3. After two, a third round did so in 8 of 50 others, by 0.47 eV on average (23% of those formation energies) and up to 1.0. A state with fewer than two unpaired electrons had our DFT code's light search for lower electronic states, and its standard one lowered none of 180 such states. In 139 defects, VASP's r²SCAN levels on the same structures differed by 0.02 eV on average (0.8% of the first layer's HSE06 gap).", "notes": ["In charge +1 it lies 1.0 Å into the amorphous HfO₂ from interface 1, amorphous HfO₂ under amorphous Al₂O₃.", "In HSE06 the conduction band of amorphous Al₂O₃ reaches into the gap of amorphous HfO₂, to 5.33 eV, so a level or a Fermi level over that lies in that band."], "conventions": "Edges, levels and orbitals count from each functional's own valence edge of amorphous HfO₂, where that layer comes nearest to the defect. A formation energy has the Fermi level there, and exchanges atoms with H₂ molecules. Atoms keep their numbers in the clean stack. The near atoms' places count from the defect's centre, with z across the layers. Each is at its periodic image nearest that, so a bond may cross the cell's edge. An IAO charge is an atom's charge in our DFT code's intrinsic atomic orbitals. A distortion includes any shift of whole layers against each other, which so small a cell can exaggerate.", "band_edges_eV": {"HSE06": {"amorphous HfO₂": {"valence": 0.0, "conduction": 5.55}, "amorphous Al₂O₃": {"valence": -0.11, "conduction": 5.33}}, "HISS": {"amorphous HfO₂": {"valence": 0.0, "conduction": 6.36}, "amorphous Al₂O₃": {"valence": -0.19, "conduction": 6.32}}, "TASK": {"amorphous HfO₂": {"valence": 0.0, "conduction": 5.32}, "amorphous Al₂O₃": {"valence": -0.06, "conduction": 6.06}}, "r²SCAN": {"amorphous HfO₂": {"valence": 0.0, "conduction": 4.44}, "amorphous Al₂O₃": {"valence": -0.06, "conduction": 4.32}}}, "lowest held charges as the Fermi level rises through the gap of amorphous HfO₂": {"HSE06": ["+1", "−1"], "HISS": ["+1", "−1"], "TASK": ["+1", "−1"], "r²SCAN": ["+1", "−1"]}, "charge_transition_levels": [{"charges": "+1/0", "eV": {"HSE06": 5.54, "HISS": 6.2, "TASK": 5.04, "r²SCAN": 4.57}, "against amorphous HfO₂": {"in the gap": ["HSE06", "HISS", "TASK"], "over the conduction edge": ["r²SCAN"]}, "in_HSE06": {"both_charges_can_be_the_lowest": false, "mass_weighted_distortion_angstrom_root_u": 18.0, "note": "The two charges differ in their bonds, so the distortion and any relaxation energy include that rebonding, which may have a barrier.", "from the edges of amorphous HfO₂, eV": {"over_valence": 5.54, "under_conduction": 0.02}, "from the edges of amorphous Al₂O₃, eV": {"over_valence": 5.65, "under_conduction": -0.21}, "eV in a cell of twice the area": 5.45}}, {"charges": "+1/−1", "eV": {"HSE06": 3.78, "HISS": 4.42, "TASK": 3.15, "r²SCAN": 2.95}, "against amorphous HfO₂": {"in the gap": ["HSE06", "HISS", "TASK", "r²SCAN"]}, "in_HSE06": {"both_charges_can_be_the_lowest": true, "mass_weighted_distortion_angstrom_root_u": 19.6, "note": "The two charges differ in their bonds, so the distortion and any relaxation energy include that rebonding, which may have a barrier.", "from the edges of amorphous HfO₂, eV": {"over_valence": 3.78, "under_conduction": 1.77}, "from the edges of amorphous Al₂O₃, eV": {"over_valence": 3.89, "under_conduction": 1.55}, "eV in a cell of twice the area": 3.73}}, {"charges": "0/−1", "eV": {"HSE06": 2.03, "HISS": 2.65, "TASK": 1.25, "r²SCAN": 1.33}, "against amorphous HfO₂": {"in the gap": ["HSE06", "HISS", "TASK", "r²SCAN"]}, "in_HSE06": {"both_charges_can_be_the_lowest": false, "note": "The two charges differ in their bonds, so the distortion and any relaxation energy include that rebonding, which may have a barrier.", "from the edges of amorphous HfO₂, eV": {"over_valence": 2.03, "under_conduction": 3.53}, "from the edges of amorphous Al₂O₃, eV": {"over_valence": 2.14, "under_conduction": 3.3}, "at the fixed atoms of charge 0": {"vertical_level_eV": 4.53, "relaxation_energy_eV": 2.5}, "at the fixed atoms of charge −1": {"vertical_level_eV": 0.16, "relaxation_energy_eV": 1.87}, "eV in a cell of twice the area": 2.01}}], "U = E(q+1) + E(q−1) − 2E(q), in eV, by q": {"0": {"HSE06": -3.51, "HISS": -3.56, "TASK": -3.79, "r²SCAN": -3.24}}, "charge_states": [{"charge": "+1", "formation_energy_eV": {"HSE06": -3.17, "HISS": -3.84, "r²SCAN": -2.35}, "in_HSE06": {"net_spin_moment_mu_B": 0, "atoms": [{"atom": "H251", "bonds_angstrom": {"O82": 0.986}, "iao_charge": 0.39}, {"atom": "Hf2", "bonds_angstrom": {"O226": 1.987, "O48": 1.998, "O247": 2.042, "O210": 2.06, "O221": 2.093}, "iao_charge": 1.59, "iao_charge_in_the_clean_stack": 1.58}, {"atom": "O50", "bonds_angstrom": {"Hf15": 2.044, "Hf17": 2.148, "Hf40": 2.212}, "bond_angles_degrees": [96.6, 121.1, 142.0], "iao_charge": -0.79, "iao_charge_in_the_clean_stack": -0.83}, {"atom": "Hf8", "bonds_angstrom": {"O213": 2.003, "O77": 2.044, "O41": 2.107, "O103": 2.127, "O226": 2.169, "O90": 2.199}, "iao_charge": 1.58, "iao_charge_in_the_clean_stack": 1.58}, {"atom": "O82", "bonds_angstrom": {"H251": 0.986, "Al131": 1.736, "Hf22": 2.18}, "bond_angles_degrees": [104.5, 112.1, 137.8], "iao_charge": -0.79, "iao_charge_in_the_clean_stack": -0.86}, {"atom": "Hf17", "bonds_angstrom": {"O85": 2.08, "O210": 2.087, "O197": 2.098, "O201": 2.11, "O50": 2.148, "O93": 2.274}, "iao_charge": 1.65, "iao_charge_in_the_clean_stack": 1.66}, {"atom": "O81", "bonds_angstrom": {"Al172": 1.822, "Al127": 1.886, "Al148": 1.898}, "bond_angles_degrees": [97.9, 115.2, 123.3], "iao_charge": -0.9, "iao_charge_in_the_clean_stack": -0.88}, {"atom": "Hf27", "bonds_angstrom": {"O53": 2.044, "O117": 2.068, "O215": 2.074, "O103": 2.097, "O110": 2.141, "O93": 2.384}, "iao_charge": 1.6, "iao_charge_in_the_clean_stack": 1.6}], "new_bonds_angstrom": {"Hf8–O90": 2.2, "Hf22–O83": 2.1, "O82–H251": 0.99}, "broken_bonds_angstrom": {"Hf2–O50": 3.0, "Hf8–O82": 3.17, "Hf17–O81": 2.83, "Hf27–O192": 3.11, "Hf39–O83": 3.22}, "largest_move_of_a_host_atom_angstrom": {"within 5 Å": 0.76, "beyond": 0.44}, "included_correction_for_periodic_images_eV": 0.05, "near_atoms_angstrom": {"O208": [-1.95, -0.76, 0.33], "H251": [0.37, 0.24, -2.09], "O82": [1.33, 0.28, -1.86], "O116": [0.24, 2.23, 1.47], "Al131": [2.35, 1.08, -0.71], "Al140": [1.19, 0.96, 2.22], "Al148": [-1.25, -2.4, -0.35], "O221": [-0.94, 2.36, -1.01], "O78": [1.1, -0.88, 2.43], "Al168": [1.59, -2.03, 1.13], "O228": [2.47, 0.92, 1.03], "O117": [-0.24, -2.15, -1.83], "O244": [2.48, -1.51, -0.33], "O196": [0.23, -2.97, 0.62], "Al159": [-2.64, 0.43, 1.69], "O103": [-0.89, 0.0, -3.17], "Al123": [-1.39, 3.0, 0.65], "O247": [2.04, 2.82, -0.88], "Hf22": [2.1, -1.69, -2.39], "Hf15": [-2.06, 1.66, -2.66], "O110": [-2.8, -2.2, -1.5], "Hf2": [0.5, 3.44, -2.07], "Hf27": [-1.68, -1.94, -3.3], "O226": [-0.07, 2.36, -3.64], "O81": [-1.93, -4.04, 0.3], "O41": [1.49, -1.03, -4.2], "Al172": [-0.49, -4.55, 1.28], "O201": [-3.03, 3.72, -0.2], "Hf8": [0.29, 0.58, -4.84], "O53": [-0.3, -2.95, -4.41], "O50": [-2.27, 3.62, -3.2], "Al127": [-3.68, -3.96, 1.01], "O210": [-0.6, 5.17, -1.9], "O93": [-2.14, -4.28, -3.26], "O215": [-2.55, -1.26, -5.06], "O48": [1.64, 4.84, -2.92], "O213": [2.01, 1.33, -5.54], "Hf17": [-2.68, 5.14, -1.73], "O197": [-4.06, -4.65, -0.72], "O77": [-0.06, -0.91, -6.18], "Hf40": [-1.76, 3.36, -5.33], "O90": [-0.4, 2.0, -6.38], "O85": [-4.31, 5.14, -3.02]}}, "change of HSE06's formation energy in a cell of twice the area, eV": 0.08, "higher_forms_without_the_electronic_search": {"HSE06": [{"eV_higher": 0.1, "net_spin_moment_mu_B": 0, "new_bonds_angstrom": {"O115–Al126": 2.25, "O116–H251": 0.97}, "broken_bonds_angstrom": {"O116–Al123": 2.47}}], "r²SCAN": [{"eV_higher": 0.14, "net_spin_moment_mu_B": 0, "new_bonds_angstrom": {"O116–H251": 0.97}, "broken_bonds_angstrom": {"O116–Al123": 2.52}}, {"eV_higher": 0.35, "net_spin_moment_mu_B": 0, "new_bonds_angstrom": {"O221–H251": 0.97}, "broken_bonds_angstrom": {"Hf40–O50": 2.89}}, {"eV_higher": 0.44, "net_spin_moment_mu_B": 0, "new_bonds_angstrom": {"O208–H251": 0.97}, "broken_bonds_angstrom": {"Al159–O208": 2.66}}, {"eV_higher": 0.6, "net_spin_moment_mu_B": 0, "new_bonds_angstrom": {"O247–H251": 1.04}}]}}, {"charge": "0", "formation_energy_eV": {"HSE06": 2.36, "HISS": 2.36, "r²SCAN": 2.21}, "in_HSE06": {"net_spin_moment_mu_B": 1, "atoms": [{"atom": "H251", "bonds_angstrom": {}, "iao_charge": 0.06}], "largest_move_of_a_host_atom_angstrom": {"within 5 Å": 0.04, "beyond": 0.08}, "hirshfeld_spins": {"H251": 0.6}, "hyperfine_couplings_MHz": [{"atom": "H251", "isotope": "H-1", "isotropic": 1341.2, "principal_values": [1337.0, 1342.8, 1343.7]}, {"atom": "O208", "isotope": "O-17", "isotropic": -53.8, "principal_values": [-76.3, -42.5, -42.4]}, {"atom": "O82", "isotope": "O-17", "isotropic": -11.5, "principal_values": [-22.3, -6.1, -5.9]}, {"atom": "Al140", "isotope": "Al-27", "isotropic": -7.6, "principal_values": [-8.5, -8.4, -5.9]}], "localised_orbitals": [{"eV": 0.11, "spin": "up", "filling": 1.0, "share_on_the_near_atoms": 0.72, "largest_shares": {"H251": 0.33, "O208": 0.19, "O107": 0.07, "O82": 0.07}}, {"eV": 4.36, "spin": "down", "filling": 0.0, "share_on_the_near_atoms": 0.9, "largest_shares": {"H251": 0.6}}], "included_correction_for_periodic_images_eV": 0.0, "near_atoms_angstrom": {"H251": [0.0, 0.0, 0.0], "O208": [-1.97, -0.76, 0.39], "Al140": [1.18, 0.94, 2.14], "O82": [1.45, 0.33, -2.21], "O116": [0.18, 2.21, 1.5], "O221": [-0.99, 2.3, -0.97], "Al131": [2.32, 1.07, -0.91], "O228": [2.4, 0.93, 0.89], "O78": [1.04, -0.87, 2.43], "O244": [2.3, -1.58, -0.3], "Al168": [1.44, -2.1, 1.2], "O117": [-0.48, -2.17, -1.74], "Al148": [-1.45, -2.45, -0.26], "O196": [0.07, -3.01, 0.65], "Hf22": [1.4, -1.77, -2.11], "Al159": [-2.69, 0.44, 1.71], "Al123": [-1.46, 2.96, 0.65]}}, "change of HSE06's formation energy in a cell of twice the area, eV": 0.0}, {"charge": "−1", "formation_energy_eV": {"HSE06": 4.39, "HISS": 5.01, "r²SCAN": 3.54}, "in_HSE06": {"net_spin_moment_mu_B": 0, "atoms": [{"atom": "H251", "bonds_angstrom": {"Al168": 1.867, "Hf22": 2.109}, "bond_angles_degrees": [96.2], "iao_charge": -0.28}], "new_bonds_angstrom": {"Hf12–O117": 2.74, "Hf22–H251": 2.11, "O115–Al126": 2.23, "Al168–H251": 1.87}, "largest_move_of_a_host_atom_angstrom": {"within 5 Å": 0.43, "beyond": 0.21}, "localised_orbitals": [{"eV": 0.71, "spin": "both", "filling": 1.0, "share_on_the_near_atoms": 0.85, "largest_shares": {"H251": 0.44, "O244": 0.11}}], "included_correction_for_periodic_images_eV": 0.07, "near_atoms_angstrom": {"H251": [0.43, -0.87, -0.24], "O208": [-2.01, -0.81, 0.4], "Al168": [1.4, -1.92, 0.95], "Al140": [1.17, 0.92, 2.13], "O116": [0.19, 2.2, 1.48], "O228": [2.4, 0.87, 0.88], "O221": [-0.99, 2.31, -0.98], "Al131": [2.34, 1.06, -0.91], "O82": [1.51, 0.4, -2.27], "O78": [1.04, -0.89, 2.42], "Al148": [-1.4, -2.48, -0.29], "Hf22": [1.26, -1.68, -2.0], "O244": [2.55, -1.61, -0.46], "O196": [0.16, -3.11, 0.55], "Al159": [-2.67, 0.43, 1.7], "O117": [-0.56, -2.54, -1.89], "Al123": [-1.44, 2.97, 0.64]}}, "change of HSE06's formation energy in a cell of twice the area, eV": -0.01, "higher_forms_without_the_electronic_search": {"HSE06": [{"eV_higher": 0.12, "net_spin_moment_mu_B": 0, "new_bonds_angstrom": {"O115–Al126": 2.06, "Al140–H251": 1.9, "Al168–H251": 1.84}}], "r²SCAN": [{"eV_higher": 0.11, "net_spin_moment_mu_B": 0, "new_bonds_angstrom": {"O115–Al126": 2.06, "Al140–H251": 1.9, "Al168–H251": 1.83}}, {"eV_higher": 0.16, "net_spin_moment_mu_B": 0, "new_bonds_angstrom": {"Hf22–H251": 2.16, "Al131–H251": 1.87}}, {"eV_higher": 0.26, "net_spin_moment_mu_B": 0, "new_bonds_angstrom": {"Hf12–O117": 2.18, "Hf15–H251": 1.88, "Hf22–O83": 2.02, "Hf22–O94": 2.37, "Hf33–O53": 2.63, "Al156–H251": 1.73}, "broken_bonds_angstrom": {"Hf22–O117": 3.26}}, {"eV_higher": 0.49, "net_spin_moment_mu_B": 0, "new_bonds_angstrom": {"Hf2–H251": 1.96, "Al152–H251": 1.83}, "broken_bonds_angstrom": {"Hf2–O50": 3.07, "Hf40–O226": 2.84}}, {"eV_higher": 1.09, "net_spin_moment_mu_B": 0, "new_bonds_angstrom": {"Al123–H251": 1.74, "Al159–H251": 1.68}, "broken_bonds_angstrom": {"Al123–O201": 2.69}}]}}], "agreement_of_the_functionals": {"formation_energies_of_one_sign": "3 of 3"}, "run_times": ["r²SCAN relaxation in our DFT code, 30 runs (250 to 251 atoms): 68 to 1,091 s each on 16 vCPUs (AMD EPYC, AMD EPYC 9755, Intel Xeon, Intel Xeon 6975P-C).", "search of the defect's forms with the learned potential PET-MAD, 2 runs (251 atoms): 279 to 374 s each on 16 vCPUs (Intel Xeon).", "r²SCAN single point with a search for lower states in our DFT code, 5 runs (250 to 251 atoms): 233 to 669 s each on 16 vCPUs (AMD EPYC, Intel Xeon, Intel Xeon 6975P-C).", "r²SCAN rough single points on the proposed forms in our DFT code, 5 runs (251 atoms): 151 to 316 s each on 16 vCPUs (AMD EPYC, Intel Xeon).", "r²SCAN relaxation in our DFT code, 3 runs (251 atoms): 17 to 26 s each on one H100.", "relaxations with a learned potential, and not DFT, 6 runs (251 atoms): 9 to 23 s each on one shared H100.", "HSE06 relaxation in our DFT code, 5 runs (250 to 251 atoms): 497 to 1,254 s each on 16 vCPUs (AMD EPYC, Intel Xeon).", "HSE06 single point with a search for lower states in our DFT code (250 atoms): 50 s on one H200.", "HSE06 relaxation in our DFT code (251 atoms): 804 s on 32 vCPUs (AMD EPYC).", "HSE06 single point with a search for lower states in our DFT code, 6 runs (251 atoms): 1,287 to 6,236 s each on 32 vCPUs (AMD EPYC, Intel Xeon).", "HISS single point with a search for lower states in our DFT code, 3 runs (251 atoms): 848 to 2,226 s each on 32 vCPUs (AMD EPYC, Intel Xeon).", "HISS single point with a search for lower states in our DFT code (250 atoms): 88 s on one H200.", "TASK single point with a search for lower states in our DFT code, 4 runs (250 to 251 atoms): 205 to 795 s each on 16 vCPUs (AMD EPYC, Intel Xeon).", "HSE06 relaxation in our DFT code (500 atoms): 27 s on one H200.", "HSE06 relaxation in our DFT code, 3 runs (501 atoms): 55 to 87 s each on one H100."]}